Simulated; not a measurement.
{"formula": "CaZrO3", "space_group": "Pnma", "property": "relaxed structure and ground state", "method": {"name": "rev-vdW-DF2", "program": "VASP 6.6.1", "in_general": "The crystal is relaxed with density functional theory in VASP, a plane-wave PAW code, using rev-vdW-DF2, a nonlocal van der Waals functional, with spin. DFT starts from a learned potential's guess (PET-MAD or PET-OMat) where that lies near the starting structure, and from the starting structure too where the guess goes far. A few collinear magnetic orders are tried wherever a moment survives, and the relaxation keeps the starting symmetry unless such an order lowers it. All this is at 0 K, for perfectly ordered crystals, without zero-point energy, spin–orbit coupling or a Hubbard U. VASP gives the energies, forces and stresses, and our own optimiser moves the atoms and the cell, with the stress corrected for the finite cutoff."}, "structure": {"cell": {"a": 5.776, "b": 8.015, "c": 5.576}, "sites": [["Ca", "4c", 0.0524, 0.25, 0.4861], ["Zr", "4a", 0, 0, 0], ["O", "4c", 0.4575, 0.25, 0.6095], ["O", "8d", 0.1994, 0.5581, 0.6965]], "relaxed_in": "rev-vdW-DF2", "starting_structure": "a measured one from the Crystallography Open Database", "before_relaxation": {"space_group": "Pnma", "cell": {"a": 5.759, "b": 8.007, "c": 5.583}, "sites": [["Ca", "4c", 0.0495, 0.25, 0.4878], ["Zr", "4a", 0, 0, 0], ["O", "4c", 0.4599, 0.25, 0.6044], ["O", "8d", 0.2, 0.5554, 0.6976]]}}, "values": {"volume_Å3_per_atom": 12.91, "density_g_per_cm3": 4.61, "formation_energy_eV_per_atom": -3.512, "band_gap_eV": 4.04, "least_direct_gap_eV": 4.04, "magnetic_order": "none"}, "measured": ["Measured at an unlisted temperature: a = 5.759 Å, b = 8.007 Å and c = 5.583 Å (Levin et al., Journal of Solid State Chemistry 175, 170, 2003; COD 1532747). The relaxed volume is 0.3% larger. In the measured cell, the relaxed fractional coordinates put every atom within 0.04 Å of its measured place."], "notes_on_the_results": {"notes": ["Relaxed CaZrO₃: space group Pnma, 20 atoms in the primitive cell, 12.91 Å³ per atom, 4.61 g/cm³", "Neighbours: Ca has 8 O at 2.32 to 2.86 Å [1 more O at 3.37 Å]. Zr has 6 O (2 at 2.10 and 4 at 2.11 Å) [ZrO₆ octahedron]. O1 has 2 Zr at 2.11 Å (144° apart) and 2 Ca at 2.32 and 2.44 Å. O2 has 2 Zr at 2.10 and 2.11 Å (145° apart) and 3 Ca (1 at 2.35, 1 at 2.65 and 1 at 2.86 Å). The shortest Ca–Zr distance is 3.27 Å and Ca–Ca 3.91 Å.", "Formation energy: −3.512 eV per atom, from fcc Ca (space group Fm-3m), hcp Zr (space group P6_3/mmc) and O₂ molecules.", "Magnetism: no moments survive from a start with parallel spins.", "Band gap (rev-vdW-DF2): 4.04 eV, direct, at Γ."]}, "run_times": {"this_calculation": ["VASP, rev-vdW-DF2 single point, 2 runs (20 atoms): 61 s (24 k-points, spin-polarised, light settings) and 92 s (90 k-points) on 32 vCPUs (AMD EPYC).", "The learned potential PET-OMat, finite-difference Hessian to precondition DFT's relaxation (20 atoms): 10 s on 4 vCPUs (Intel Xeon).", "VASP, rev-vdW-DF2 relaxation (20 atoms, 24 k-points, 3 steps): 2.9 min on 32 vCPUs (AMD EPYC).", "VASP, rev-vdW-DF2 single point with band energies (20 atoms, 36 k-points, bands at 97 k-points): 2.8 min on 32 vCPUs (AMD EPYC).", "Together these used 4.4 vCPU-hours."]}}